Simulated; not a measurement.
{"formula": "Th3WN6", "space_group": "Cmc2_1", "property": "effective masses", "method": {"name": "r²SCAN without spin–orbit coupling or phonons, as the bare bands' conductivity masses, averaged over each edge's carriers at 300 K", "program": "The DFT code and BoltzTraP2 26.3.1", "known_error": "We have no test on the bands of thorium, whose masses depend strongly on the functional."}, "notes": ["A carrier's mass is the harmonic mean over directions.", "The distance to the next band is the least at one k-point, among the states within 0.1 eV of the edge.", "In reality an actinide's 5f bands are much changed by spin–orbit coupling and by correlation, which are left out, so the figures for any edge that is made of them are only a rough guide.", "Coordinates of k are in the reciprocal axes of the conventional cell.", "The remaining notes are on the crystal's structure and ground state.", "The gap in r²SCAN is typically 20 to 30% too narrow, by our tests."], "structure": {"cell": {"a": 9.417, "b": 11.947, "c": 5.748}, "sites": [["Th", "4a", 0, 0.1015, 0], ["Th", "8b", 0.2002, 0.3959, 0.0258], ["W", "4a", 0, 0.3055, 0.566], ["N", "4a", 0, 0.2895, 0.2371], ["N", "4a", 0, 0.4504, 0.6817], ["N", "8b", 0.1518, 0.2412, 0.7231], ["N", "8b", 0.1593, 0.008, 0.2672]], "relaxed_in": "r²SCAN", "starting_structure": "a calculated one from the Open Quantum Materials Database"}, "values": {"electron_mass_mₑ": 2.1, "electron_masses_by_direction_mₑ": {"along a": 1.4, "along c": 2.5, "along b": 2.8}, "electron_density_of_states_mass_mₑ": 3.4, "effective_density_of_conduction_states_at_300_K_per_cm3": 1.6e+20, "conduction_bottom_at": "near k = (0, 0, 0.23)", "distance_to_the_next_conduction_band_eV": 0.21, "hole_mass_mₑ": 2.0, "hole_masses_by_direction_mₑ": {"along c": 0.84, "along b": 4.1, "along a": 15}, "hole_density_of_states_mass_mₑ": 3.8, "effective_density_of_valence_states_at_300_K_per_cm3": 1.9e+20, "valence_top_at": "near k = (0.73, 0, 0)", "distance_to_the_next_valence_band_eV": 0.11}, "ground_state": {"method": "r²SCAN", "program": "dft", "energy_above_hull_meV_per_atom": 0, "magnetic_order": "none"}, "run_times": {"this_property": ["r²SCAN single point with band energies, 6 runs (20 atoms, 32 k-points): from 10 s (bands at 49 k-points) to 96 s (bands at 320 k-points) on 16 vCPUs, summing to 4.4 min.", "r²SCAN single point with band energies (20 atoms, 32 k-points, bands at 2 k-points): 17 s on 4 vCPUs (Intel Xeon).", "BoltzTraP2, band interpolation and Boltzmann transport (20 atoms, 7 bands, 541 irreducible k-points): 18 s on 4 vCPUs (AMD EPYC).", "Together these used 73 vCPU-minutes."]}}